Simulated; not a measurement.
{"formula": "Hf2RhAl3", "space_group": "R-3m", "property": "optical response and colour of a metal", "method": {"name": "r²SCAN", "program": "dft", "known_error": "In our tests on 21 metals, its reflectance near 633 nm missed the measured one by 4 percentage points in the median, but by 19 to 28 in copper, TiN and AuAl₂, and in an earlier test by 38 in VN."}, "notes": ["The spectrum is that of independent particles, without local fields or spin–orbit coupling. The free electrons' damping isn't calculated, but taken as 0.1 eV. The transitions between bands are smeared by 0.1 eV, and their lifetimes, which would smooth peaks and dips, are left out.", "A reflectance is a flat surface's at normal incidence, and the colour is that of its mirror reflection in daylight. They and ε are means over polarisations. The film is free-standing and has that mean ε, and the sunlight is AM1.5G. The sphere is far smaller than the wavelength, and a value for a range is a mean over photon energy.", "The lowest plasmon is taken as the first energy at which ε₁ rises through zero with an ε₂ under 2, or under 5 if that zero is sharp. The strongest peak of energy loss can lie far higher. Over 8 eV ε₁ often grazes zero, so the plasmon can be many eV wide, and another zero could have counted. Its energy hasn't been tested against measurement."], "values": {"unscreened_plasma_energy_of_free_electrons_eV": 4.02, "least_unscreened_plasma_energy_over_polarisations_eV": 3.75, "polarisation_of_plasmon_and_onset": "along c", "lowest_plasmon_eV": 18.29, "interband_onset_eV": null, "reflectance_percent": {"450 nm": 48, "550 nm": 56, "633 nm": 58, "650 nm": 59}, "permittivity_at_633_nm": {"ε1": -4.3, "ε2": 19}, "interband_ε2": {"0.5 eV": 73, "0.75 eV": 43, "1 eV": 39, "1.25 eV": 30, "1.5 eV": 26, "2 eV": 18, "3 eV": 9.9, "5 eV": 9.9}, "plasmonic_quality_−ε1/ε2_at_633_nm": 0.23, "colour_CIELAB": {"L*": 79, "a*": 0, "b*": 8, "C*": 8}, "sunlight_absorbed_by_an_opaque_piece_percent": 41, "daylight_through_a_10_nm_film_percent": 27, "width_of_hyperbolic_range_eV": 0.0, "absorption_of_a_small_sphere_in_water_um2_per_um3": {"400 to 700 nm": 19, "700 to 1350 nm": 5.0}, "mean_interband_ε2_from_800_to_2500_nm": 39}, "structure": {"cell": {"a": 5.251, "c": 12.546}, "sites": [["Hf", "6c", 0, 0, 0.3724], ["Rh", "3a", 0, 0, 0], ["Al", "9d", 0.5, 0, 0.5]], "relaxed_in": "r²SCAN", "starting_structure": "a calculated one, made by putting other elements into a structure from the Materials Project or the Crystallography Open Database and relaxing it with the learned potential PET-OMat"}, "ground_state": {"method": "r²SCAN", "program": "dft", "energy_above_hull_meV_per_atom": 0, "magnetic_order": "none"}, "notes_on_the_results": {"notes": ["The free electrons' plasma energy is 4.02 eV (3.7 across c and 4.5 along c). The plasmon is given for light polarised along c, where the crystal conducts best. That polarisation's ε₁ first rises through zero at 1.36 eV, but with an ε₂ of 27 that is too damped to count as a plasmon. The lowest zero that is sharp, or has little loss, is the plasmon at 18.29 eV.", "Up to 8 eV, the mean ε₂ of the transitions between bands has local peaks of 10 at 5.4 eV and 9.3 at 7.6 eV. For light polarised along c, the ε₂ of the transitions between bands is already over 1 at 0.3 eV, the lowest energy that is looked at, so no onset is given. A clear window, in which it stays under 1 just above the plasmon, is looked for only where the plasmon lies under 5 eV.", "At 633 nm, depending on the polarisation, it reflects 59% across c and 57% along c, a contrast of 2 points.", "The absorption of a small sphere of it in water has no strong, clear peak between 0.5 and 5 eV, but rises to 41 μm² per μm³ by 5 eV. The sphere's plasmon needs ε₁ near −3.5 and a small ε₂.", "From 2.85 eV to 3.95 eV, ε₁ is negative for one polarisation and positive for another, and that is the widest of several such stretches. But to count as hyperbolic it has to be larger in size than ε₂ in both, and no such range is 0.05 eV wide. Within that stretch it comes nearest at 3.32 eV, where ε is 2.2 + 9.4i across c and −2.5 + 9.0i along c."]}, "run_times": {"this_property": ["r²SCAN single point with independent-particle optics (6 atoms, 676 k-points, 46 empty bands): 19 min on 4 vCPUs (AMD EPYC)."]}}